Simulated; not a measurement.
{"material": "amorphous SiO₂/largely crystalline HfO₂ with an oxide layer of Th, at 10.9×10¹⁴ cations/cm²", "family": "thinner and thicker dipole layers between amorphous silica and largely crystalline hafnia", "design": {"dopant": "Th", "codopant": null, "share": 50, "cations": 12}, "added_cations_1e14_per_cm2": {"Th": 10.88}, "method": "Learned potentials made this structure. NEP89 quenched the two films, and PET-MAD relaxed them, and then, with every mass set to 25 u, melted the middle of the stack at 5000 K, held it at 3200 K for 4.5 ps, cooled it to 1400 K in 9 ps and then to 100 K, and relaxed it. r²SCAN at 500 eV (PAW, Γ point, dipole correction) then relaxed it for up to 12 steps, towards 0.12 eV/Å. Atoms tagged 0 stayed where the potentials put them, and those tagged 2 moved as one body. The undoped stacks' and crystalline oxides' values were calculated beforehand in the DFT code, with the same PAW files. A threshold shift is the vacuum step of a blank, which is the same stack with a layer of HfO₂, less this stack's. The blank's layer has as many cations as this one. What HSE06 adds to the blank is taken from a blank with eight. No cell was tested for whether bonds still join the silica to the hafnia.", "check_against_measurements": "At this dose the method failed its check. With La, Al and Y, mean shifts from the blank were 0.37 V off, where predicting no shift gives 0.29, though the three came out in the measured order. From the stack with no layer, which wasn't the check's zero, they were 0.20 V off. The measured values were interpolated or scaled from other doses, and the other elements and quantities are unchecked at this one. No measured shift was compared for Th.", "limits": "There is no silicon channel, gate metal or fixed charge, and the layer was put at the interface by hand. The potentials have no explicit long-range electrostatics. PET-MAD's energies favour large dipoles more than r²SCAN's do, so it probably exaggerates differences between layers. The slab's free faces can set its gap. The melt's height is fixed by an assumed volume for each oxide, which the added thickness mostly repeats.", "note": "This is one small glass. Its step scatters from glass to glass by 0.6 to 1.2 V, depending on the layer, so only the mean of many is a prediction. A state's shares are as the DFT code divides it among the atoms, and another division would give other shares.", "zero_of_the_shifts": "The blank only adds HfO₂ to HfO₂, which should shift nothing, yet its vacuum step lies 0.41 ± 0.05 V from that of the stack with no layer, for an unknown cause. So the zero of these shifts is unsure by about that much, and those from the blank were mostly more negative than the measured ones.", "threshold_shift_of_all_cells_V": {"mean": -0.515, "standard_error": 0.069, "cells": 127, "mean_from_the_stack_with_no_layer": -0.105}, "r2SCAN": {"vacuum_step_hafnia_less_silica_eV": -1.63, "slab_gap_eV": 3.947, "highest_filled_state_shares": {"Si": 0.0, "O": 0.93, "Hf": 0.03, "Th": 0.03}, "lowest_empty_state_shares": {"Si": 0.0, "O": 0.41, "Hf": 0.56, "Th": 0.03}, "threshold_shift_V": 0.201, "largest_force_left_eV_per_angstrom": 0.108, "dopants": {"Th": {"effective_coordination_number": 6.17, "oxygen_bond_angstrom": 2.357, "share_of_its_oxygens_on_Si": 0.33, "share_of_its_oxygens_on_Hf": 0.6}}, "Si_O_Si_bridges": 40, "oxygens_on_one_Si": 16, "O_O_bonds": 0}, "structure_from_the_learned_potentials": {"cell_angstrom": [10.5, 10.5, 32.0], "elements": "Si Si O O O Si O Si Si O O Si O O Si O O O O O O Si O O Si Si Si Si O O O Si O O O O Si O Si O O O O O Si O O O Si O O Si O Si O O Si O O O Si O Si O O O O O Si O Si O O O O Hf O Hf O Hf O O Hf O Hf Hf O O Hf O O O Hf O Hf O Hf O O O Hf O Hf O Hf Hf O Hf O O O O O O O O O O O O Hf O O O O Hf Hf O O Hf O O O Hf Hf Hf O Hf O O Hf O O O O O O O O O Th O Th O O Th Th Th O O Th O O Th O O Th O O Th O O Th O O Th Th O O O", "tags": "011011000100011110110110101111011001110111111100100100111010000011000100212111112222122221121212211111221112212111212121221212121222212221112211111111111111111111111111111111111111", "positions_angstrom": [[5.265, 9.789, 6.525], [7.436, 5.868, 9.524], [9.582, 3.231, 11.424], [4.364, 3.748, 6.93], [6.797, 10.171, 16.688], [1.596, 5.193, 12.866], [2.082, 4.79, 7.58], [4.171, 7.804, 8.538], [0.012, 1.104, 7.252], [0.451, 0.332, 16.629], [4.382, 6.175, 8.257], [0.307, 8.926, 6.26], [2.952, 1.602, 7.735], [8.541, 0.944, 12.277], [9.073, 8.386, 11.706], [7.361, 3.067, 13.054], [5.35, 7.523, 12.434], [5.263, 8.869, 7.902], [10.239, 2.954, 15.712], [10.127, 9.467, 12.307], [6.665, 4.502, 9.05], [3.664, 9.624, 10.778], [1.785, 2.916, 9.497], [0.81, 10.486, 6.363], [9.647, 0.242, 13.228], [8.231, 9.89, 6.497], [8.697, 6.957, 14.447], [6.143, 8.319, 11.255], [1.443, 6.442, 13.908], [0.253, 1.366, 13.516], [0.596, 0.721, 8.75], [8.234, 2.419, 11.797], [3.2, 5.402, 12.517], [3.448, 6.298, 5.889], [4.139, 8.991, 5.599], [7.555, 8.942, 11.673], [5.635, 10.474, 15.569], [7.301, 2.374, 10.498], [2.056, 1.378, 9.068], [3.041, 9.426, 12.239], [9.419, 8.088, 10.129], [9.032, 10.224, 14.604], [6.438, 7.03, 10.19], [6.201, 0.846, 14.298], [9.956, 4.618, 10.654], [7.506, 7.781, 15.22], [1.498, 8.148, 5.469], [10.365, 4.466, 9.056], [0.821, 2.523, 14.52], [6.758, 9.815, 5.838], [2.825, 8.132, 7.68], [6.093, 3.27, 9.923], [8.307, 6.558, 8.349], [2.994, 7.885, 6.072], [3.623, 8.156, 10.016], [2.918, 0.378, 10.042], [6.514, 2.435, 14.325], [8.932, 0.849, 6.889], [8.957, 7.196, 12.843], [9.318, 9.075, 5.571], [3.603, 5.219, 7.15], [0.397, 2.699, 7.141], [4.455, 2.186, 7.536], [5.073, 0.924, 6.699], [5.125, 3.312, 14.191], [0.641, 5.321, 11.521], [5.297, 2.321, 8.935], [10.45, 8.149, 7.678], [1.056, 3.74, 8.25], [5.311, 9.68, 10.849], [9.045, 8.014, 8.508], [8.076, 9.159, 7.93], [2.092, 5.808, 26.471], [7.477, 5.034, 20.521], [9.088, 5.808, 26.468], [0.157, 7.958, 22.331], [8.802, 7.167, 21.842], [3.788, 6.455, 22.476], [0.582, 9.399, 20.972], [8.948, 3.23, 21.228], [9.081, 2.998, 26.527], [2.087, 0.557, 26.477], [0.339, 1.849, 26.105], [0.343, 0.596, 24.522], [7.362, 5.939, 22.348], [9.095, 9.687, 25.008], [9.093, 0.559, 26.479], [0.338, 3.322, 24.719], [3.84, 7.098, 26.104], [9.059, 0.397, 18.34], [4.427, 3.506, 20.517], [5.59, 8.248, 26.531], [5.842, 8.714, 20.134], [5.586, 0.557, 26.464], [3.859, 10.497, 22.46], [7.348, 0.59, 24.521], [2.091, 4.435, 25.0], [5.721, 7.102, 21.61], [2.862, 1.617, 21.701], [9.943, 7.495, 15.343], [2.395, 0.13, 16.346], [7.284, 10.046, 20.722], [9.085, 4.433, 25.002], [7.326, 5.844, 24.521], [1.661, 4.969, 20.306], [4.082, 3.184, 22.372], [2.115, 4.534, 16.089], [5.583, 4.438, 25.004], [2.092, 3.0, 26.528], [9.379, 9.644, 22.884], [2.09, 8.25, 26.529], [5.35, 1.624, 22.49], [2.218, 1.832, 15.029], [0.583, 6.811, 20.677], [7.344, 8.568, 24.719], [8.78, 4.477, 22.819], [5.585, 5.806, 26.482], [1.958, 10.033, 22.988], [3.828, 0.588, 24.516], [5.442, 4.702, 22.866], [5.591, 9.679, 25.0], [5.583, 2.998, 26.528], [2.538, 4.59, 22.557], [3.841, 8.564, 24.711], [3.835, 9.184, 20.942], [3.835, 1.848, 26.097], [8.485, 4.246, 16.392], [3.837, 3.312, 24.703], [1.928, 3.234, 19.492], [7.339, 7.097, 26.105], [0.343, 8.568, 24.709], [0.344, 5.845, 24.516], [7.333, 3.318, 24.709], [0.209, 0.552, 22.218], [0.343, 7.102, 26.099], [2.092, 9.686, 25.002], [3.844, 5.841, 24.52], [7.194, 0.711, 22.313], [10.398, 1.778, 20.582], [0.039, 7.983, 18.077], [7.336, 1.851, 26.099], [9.095, 8.248, 26.531], [2.551, 10.051, 18.321], [1.891, 6.035, 18.605], [8.512, 5.413, 10.677], [4.724, 6.29, 14.765], [5.236, 3.899, 11.117], [9.931, 5.327, 17.332], [2.436, 1.962, 17.482], [3.47, 6.049, 20.562], [5.408, 5.078, 19.262], [4.702, 7.698, 18.704], [3.55, 1.552, 19.354], [1.215, 3.788, 13.561], [2.29, 8.677, 15.685], [2.189, 8.207, 19.529], [5.811, 7.282, 16.648], [5.39, 5.181, 12.836], [8.346, 5.387, 14.69], [5.686, 9.702, 22.924], [0.13, 2.141, 18.15], [8.999, 1.709, 22.644], [7.298, 2.212, 20.741], [3.861, 3.378, 16.205], [7.126, 2.821, 15.759], [2.136, 7.422, 22.653], [3.337, 7.901, 13.776], [5.264, 0.044, 19.232], [4.433, 0.843, 16.249], [1.19, 6.457, 16.42], [4.572, 5.357, 17.29], [7.252, 5.501, 17.518], [9.156, 9.387, 16.611], [10.152, 4.472, 20.128], [7.31, 7.9, 18.856], [7.066, 1.258, 18.626], [9.126, 6.464, 19.226], [4.966, 9.056, 15.152], [5.166, 2.85, 18.203], [8.564, 3.028, 18.125]]}, "structure_after_r2SCAN": {"cell_angstrom": [10.5, 10.5, 32.0], "elements": "Si Si O O O Si O Si Si O O Si O O Si O O O O O O Si O O Si Si Si Si O O O Si O O O O Si O Si O O O O O Si O O O Si O O Si O Si O O Si O O O Si O Si O O O O O Si O Si O O O O Hf O Hf O Hf O O Hf O Hf Hf O O Hf O O O Hf O Hf O Hf O O O Hf O Hf O Hf Hf O Hf O O O O O O O O O O O O Hf O O O O Hf Hf O O Hf O O O Hf Hf Hf O Hf O O Hf O O O O O O O O O Th O Th O O Th Th Th O O Th O O Th O O Th O O Th O O Th O O Th Th O O O", "tags": "011011000100011110110110101111011001110111111100100100111010000011000100212111112222122221121212211111221112212111212121221212121222212221112211111111111111111111111111111111111111", "positions_angstrom": [[5.265, 9.789, 6.525], [7.451, 5.857, 9.52], [9.662, 3.242, 11.4], [4.364, 3.748, 6.93], [6.916, 10.161, 16.554], [1.68, 5.196, 12.782], [2.082, 4.79, 7.58], [4.171, 7.804, 8.538], [0.012, 1.104, 7.252], [0.576, 0.349, 16.497], [4.382, 6.175, 8.257], [0.307, 8.926, 6.26], [2.952, 1.602, 7.735], [8.665, 0.908, 12.125], [9.122, 8.386, 11.673], [7.489, 3.025, 13.009], [5.398, 7.549, 12.387], [5.263, 8.869, 7.902], [10.319, 2.959, 15.597], [10.22, 9.434, 12.25], [6.665, 4.502, 9.05], [3.715, 9.656, 10.753], [1.79, 2.917, 9.491], [0.81, 10.486, 6.363], [9.741, 0.238, 13.127], [8.231, 9.89, 6.497], [8.766, 6.932, 14.375], [6.195, 8.342, 11.216], [1.527, 6.431, 13.841], [0.35, 1.358, 13.423], [0.596, 0.721, 8.75], [8.328, 2.397, 11.724], [3.27, 5.414, 12.414], [3.448, 6.298, 5.889], [4.139, 8.991, 5.599], [7.606, 8.95, 11.651], [5.745, 10.444, 15.443], [7.389, 2.379, 10.427], [2.056, 1.378, 9.068], [3.128, 9.505, 12.232], [9.446, 8.08, 10.103], [9.088, 10.242, 14.491], [6.466, 7.035, 10.168], [6.291, 0.818, 14.165], [9.987, 4.64, 10.647], [7.571, 7.734, 15.145], [1.498, 8.148, 5.469], [10.365, 4.466, 9.056], [0.922, 2.519, 14.422], [6.758, 9.815, 5.838], [2.825, 8.132, 7.68], [6.135, 3.244, 9.912], [8.307, 6.558, 8.349], [2.994, 7.885, 6.072], [3.634, 8.169, 10.015], [2.948, 0.389, 10.015], [6.611, 2.402, 14.249], [8.932, 0.849, 6.889], [9.002, 7.173, 12.775], [9.318, 9.075, 5.571], [3.603, 5.219, 7.15], [0.397, 2.699, 7.141], [4.455, 2.186, 7.536], [5.073, 0.924, 6.699], [5.243, 3.305, 14.14], [0.683, 5.371, 11.473], [5.297, 2.321, 8.935], [10.45, 8.149, 7.678], [1.056, 3.74, 8.25], [5.366, 9.69, 10.775], [9.045, 8.014, 8.508], [8.076, 9.159, 7.93], [2.137, 5.866, 26.376], [7.552, 5.057, 20.43], [9.133, 5.866, 26.373], [0.255, 8.008, 22.235], [8.895, 7.174, 21.803], [3.883, 6.452, 22.356], [0.661, 9.434, 20.861], [8.986, 3.242, 21.114], [9.126, 3.056, 26.432], [2.132, 0.615, 26.382], [0.384, 1.907, 26.01], [0.388, 0.654, 24.427], [7.439, 5.979, 22.256], [9.14, 9.745, 24.913], [9.138, 0.617, 26.384], [0.383, 3.38, 24.624], [3.885, 7.156, 26.008], [9.146, 0.467, 18.173], [4.414, 3.529, 20.458], [5.635, 8.305, 26.436], [5.914, 8.754, 19.978], [5.63, 0.615, 26.369], [3.892, 10.491, 22.377], [7.393, 0.648, 24.426], [2.136, 4.493, 24.905], [5.786, 7.122, 21.484], [2.85, 1.628, 21.655], [10.023, 7.482, 15.243], [2.512, 0.119, 16.271], [7.36, 10.009, 20.649], [9.13, 4.491, 24.907], [7.371, 5.902, 24.426], [1.733, 4.966, 20.214], [4.097, 3.18, 22.305], [2.17, 4.477, 15.978], [5.628, 4.495, 24.909], [2.137, 3.058, 26.433], [9.452, 9.68, 22.79], [2.135, 8.308, 26.434], [5.365, 1.603, 22.294], [2.317, 1.828, 14.94], [0.663, 6.832, 20.602], [7.39, 8.626, 24.624], [8.814, 4.488, 22.728], [5.63, 5.863, 26.387], [1.986, 10.024, 22.904], [3.873, 0.646, 24.421], [5.476, 4.724, 22.774], [5.636, 9.737, 24.905], [5.628, 3.056, 26.433], [2.579, 4.614, 22.464], [3.886, 8.622, 24.616], [3.905, 9.308, 20.781], [3.88, 1.906, 26.002], [8.567, 4.234, 16.299], [3.882, 3.37, 24.608], [1.977, 3.229, 19.378], [7.384, 7.155, 26.01], [0.388, 8.626, 24.614], [0.39, 5.903, 24.421], [7.378, 3.376, 24.614], [0.272, 0.593, 22.093], [0.388, 7.159, 26.004], [2.137, 9.744, 24.907], [3.889, 5.899, 24.424], [7.245, 0.717, 22.171], [10.451, 1.805, 20.476], [0.076, 7.968, 17.971], [7.381, 1.909, 26.004], [9.14, 8.306, 26.436], [2.592, 10.096, 18.271], [1.931, 6.039, 18.519], [8.522, 5.403, 10.676], [4.772, 6.261, 14.694], [5.3, 3.819, 11.141], [10.009, 5.301, 17.237], [2.573, 1.948, 17.408], [3.54, 6.065, 20.45], [5.486, 5.046, 19.216], [4.717, 7.771, 18.567], [3.632, 1.519, 19.315], [1.31, 3.775, 13.447], [2.398, 8.633, 15.673], [2.264, 8.215, 19.429], [5.874, 7.251, 16.571], [5.47, 5.187, 12.784], [8.435, 5.353, 14.596], [5.722, 9.727, 22.854], [0.247, 2.175, 18.039], [9.046, 1.732, 22.535], [7.358, 2.202, 20.6], [3.949, 3.372, 16.128], [7.213, 2.752, 15.713], [2.259, 7.468, 22.525], [3.413, 7.914, 13.7], [5.397, 0.093, 19.073], [4.555, 0.826, 16.131], [1.27, 6.402, 16.313], [4.644, 5.336, 17.248], [7.325, 5.484, 17.408], [9.3, 9.411, 16.492], [10.226, 4.493, 20.054], [7.355, 7.859, 18.765], [7.142, 1.333, 18.393], [9.204, 6.446, 19.12], [5.064, 9.03, 15.044], [5.239, 2.842, 18.165], [8.666, 3.071, 18.051]]}, "run_times": ["melt and quench of 2 cells with the learned potential PET-MAD, 64 runs (180 atoms): 2,198 to 5,347 s each on 4 vCPUs (AMD EPYC, Intel Xeon).", "r²SCAN relaxation, 127 runs (180 atoms): 214 to 1,680 s each on 16 vCPUs (AMD EPYC, Intel Xeon).", "HSE06 single point, 4 runs (180 atoms): 546 to 1,137 s each on 16 vCPUs (AMD EPYC, Intel Xeon)."]}